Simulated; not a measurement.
{"formula": "Sb4Se3S3", "space_group": "Pmc2_1", "property": "surface energy and band edges", "of": {"face": "(0 1 0)", "termination": "S, with Sb at 1.23 Å, Se at 2.80 Å, Se at 3.65 Å and Sb at 4.64 Å beneath it as cut"}, "method": {"name": "r²SCAN+rVV10 on a slab, with HSE06 for the band edges that are marked so", "program": "dft", "known_error": "In our tests on ten faces, ionisation energies were on average 0.4 eV off in HSE06 and 0.8 in r²SCAN, and up to 1.1 and 1.7 too low (MgO), and seven faces' affinities 0.3 and 0.4 eV off on average, and up to 0.9 and 1.2; the surface energy is untested."}, "notes": ["Layers, chains or molecules can stay where the learned potential left them, with forces under the limit, so the outer atoms' moves are unsure.", "The cut isn't flat, but goes round some atoms.", "The cut breaks only long contacts, 8.8 Sb–S (3.09 to 3.12 Å) per nm², for the two new faces together.", "The slab is bare and stoichiometric. A learned potential (PET-OMat) chose its cut and starting positions, from which r²SCAN+rVV10 relaxed it, with its middle held. A reconstruction may have been missed.", "The values leave out spin–orbit coupling.", "The remaining notes are on the crystal's structure and ground state.", "Without spin–orbit coupling, a narrow gap in r²SCAN+rVV10 of a compound of Sb, Te, Hg or Tl can be too wide as well as too narrow."], "values": {"surface_energy_J_per_m2": 0.4, "ionisation_energy_eV": 6.01, "electron_affinity_eV": 4.85, "ionisation_energy_hse06_eV": 6.23, "electron_affinity_hse06_eV": 4.74, "gap_at_face_eV": 1.15, "tensile_surface_stress_averaged_over_directions_N_per_m": 0.7, "outer_atoms_move_out_from_slab_middle_A": {"S": 0.14}}, "structure": {"cell": {"a": 3.913, "b": 11.407, "c": 11.611}, "sites": [["Sb", "2a", 0, 0.0885, 0], ["Sb", "2a", 0, 0.2937, 0.3222], ["Sb", "2b", 0.5, 0.2098, 0.6225], ["Sb", "2b", 0.5, 0.4212, 0.9395], ["Se", "2a", 0, 0.049, 0.6869], ["Se", "2a", 0, 0.3815, 0.5285], ["Se", "2b", 0.5, 0.1233, 0.4152], ["S", "2a", 0, 0.3099, 0.8472], ["S", "2b", 0.5, 0.1968, 0.0932], ["S", "2b", 0.5, 0.4454, 0.2651]], "relaxed_in": "r²SCAN+rVV10", "starting_structure": "a calculated one from the Materials Project", "slab": {"atoms": 40, "thickness_A": 22.8, "surface_cell": {"a": 3.91, "b": 11.61, "gamma": 90.0}}}, "ground_state": {"method": "r²SCAN+rVV10", "program": "dft", "energy_above_hull_meV_per_atom": 7, "magnetic_order": "none"}, "notes_on_the_results": {"notes": ["Another cut of this face gives 0.41 J/m²."]}, "run_times": {"this_property": ["The learned potential PET-OMat, first guess at the structure, which DFT may not use (20 atoms): 10 s on 4 vCPUs (Intel Xeon).", "The learned potential PET-OMat, screening and relaxations of candidate slabs, 3 runs (at most 128 atoms): from 49 s (1 face) to 5.0 min (14 faces) on 16 vCPUs, summing to 7.5 min.", "r²SCAN+rVV10 single point, 10 runs: from 18 s (20 atoms, 72 k-points) to 88 s (60 atoms, 16 k-points, cell with vacuum) on 16 vCPUs (AMD EPYC), summing to 6.8 min.", "r²SCAN+rVV10 single point, 8 runs (20 atoms): from 28 s (8 k-points, cell with vacuum) to 67 s (12 k-points, cell with vacuum) on 4 vCPUs, summing to 5.5 min.", "r²SCAN+rVV10 single point (20 atoms, 36 k-points): 3 s on one H100 GPU.", "r²SCAN+rVV10 relaxation in a fixed cell, 2 runs (20 atoms, 10 k-points, cell with vacuum): 93 s (6 steps) and 13 min (11 steps) on 4 vCPUs.", "r²SCAN+rVV10 relaxation in a fixed cell, 6 runs (cell with vacuum): from 31 s (20 atoms, 10 k-points, 6 steps) to 2.0 min (60 atoms, 12 k-points, 6 steps) on 16 vCPUs (AMD EPYC), summing to 6.9 min.", "r²SCAN+rVV10 single point with band energies, 4 runs (bands at 21 k-points, cell with vacuum): from 82 s (40 atoms, 12 k-points) to 2.9 min (60 atoms, 16 k-points) on 16 vCPUs (AMD EPYC), summing to 7.3 min.", "r²SCAN+rVV10 single point with band energies, 2 runs (20 atoms, bands at 1 k-point): 19 s (12 k-points) and 27 s (32 k-points) on 4 vCPUs (AMD EPYC).", "HSE06 single point with band energies (20 atoms, 32 k-points, bands at 2 k-points): 66 s on 32 vCPUs (Intel Xeon).", "HSE06 single point, 4 runs (cell with vacuum): from 6.2 min (20 atoms, 10 k-points) to 17 min (40 atoms, 5 k-points) on 16 vCPUs (AMD EPYC), summing to 42 min.", "Together these used 21 vCPU-hours and 3 s of an H100.", "These runs were for 4 cuts of its faces together."]}}